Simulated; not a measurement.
{"material": "I4₁md NbAs(001) on Fd-3m ZrMo₂(100)", "family": "joints between two conductors", "design": {"substrate": "ZrMo2", "film": "NbAs", "fit": 1}, "method": "One abrupt interface between two stoichiometric slabs in vacuum, at 0 K, with the film strained to the substrate. Indices are on the axes of each space group's standard setting. Each crystal was relaxed beforehand in r²SCAN+rVV10 in VASP. The learned potential PET-MAD ranked its faces and endings, and with D3 chose the arrangement, and but for magnetic metals and some other magnets set the film's thinning and inner displacements and each slab's far face, which DFT holds as they are. On earlier builds of our DFT code (PAW, 480 eV, dipole correction), r²SCAN+rVV10 first relaxed up to 6 Å on each side of the interface, and the same atoms of each slab alone, for up to three pairs of endings. The reported pair is the one that then had the highest work of separation less the cost of its two cuts, which is the potential's less what the bare slabs gain in DFT. The (001) of NbAs is cut with its metal outermost. Wherever its bare slab's outer plane isn't yet wholly of As, the method starts that slab again with its outer bilayer slid and turned over, so that each Nb lies over an atom of As in the next bilayer, and each As over one of Nb. The film is then joined to the substrate again. PET-MAD, with D3, tries 48 placings of the two relaxed slabs as rigid bodies, and r²SCAN+rVV10 relaxes the best. That cell ends 0.16 J/m² below the first, so it's reported, and its positions from the learned potential are that placing's. In the reported joined cell, NbAs's outer plane is wholly of As. The other bare slab is the search's own, and may not be its lowest.", "check_against_measurements": {"summary": "The works were compared with published values for 30 pairs. The 6 pairs of solid elements, whose values rest on estimated surface energies, were 0.27 J/m² off (root mean square), but the 24 of a metal on a carbide, nitride or boride, mostly measured as liquid drops and then raised by 28% (the median by which the solid metals' calculated surface energies exceed their liquids' measured surface tensions), were 1.3 J/m² too high on average, and their differences hardly beat predicting none (1.15 against 1.26 J/m²). The work functions of 41 faces, nearly all of elements, were 0.31 eV off, and 0.11 eV too low on average. Works between other compounds, and the distance, are unchecked. About a fifth of the library was added after this comparison: most of its magnets, ordered alloys and semimetals, every crystal of over 24 atoms, and those with Pr, Nd or a noble gas.", "properties": {"work of separation": {"bar": "missed, with an error in a change of 1.18 J/m², against a bar of 0.45 and 1.44 for predicting no change", "least_change_taken_as_resolved": "1.45 J/m²"}, "contact potential": {"bar": "missed, with an error in a change of 0.41 eV, against a bar of 0.30 and 0.82 for predicting no change", "least_change_taken_as_resolved": "0.45 eV"}}}, "warnings": ["Nothing tests how far the two crystals would react in time, or whether this interface could be grown. Other faces, endings or oxygen contents can give very different values."], "caution": "Some of these results are doubtful; see the notes after them.", "substrate": {"formula": "ZrMo2", "space_group": "Fd-3m", "lattice_lengths_A": [7.587, 7.587, 7.587], "face": "(100)", "cells_in_the_ending": 1, "outer_planes_before_relaxing": "Mo₂, Zr at 0.9 Å, Mo₂ at 1.9 Å, Zr at 2.8 Å", "on_the_relaxed_bare_face": "each element's outermost atom lies at a depth of 0.0 Å for Mo and 0.8 Å for Zr", "bare_work_function_eV": 3.93}, "film": {"formula": "NbAs", "space_group": "I4_1md", "lattice_lengths_A": [3.454, 3.454, 11.718], "face": "(001)", "cells_in_the_ending": 1, "outer_planes_before_relaxing": "Nb, As at 1.0 Å, Nb at 2.9 Å", "on_the_relaxed_bare_face": "each element's outermost atom lies at a depth of 0.0 Å for As and 1.1 Å for Nb", "note": "The lattice lengths are the unstrained crystal's, and the bare levels the strained film's.", "bare_work_function_eV": 4.39}, "fit": "5 cells of NbAs(001) on 2 of ZrMo₂(100), with [120] along [001], in 57.6 Å² and 82 atoms; the film is strained by −1.8% and −1.8% in the plane and +2.0% along its normal", "values": {"work_of_separation_J_per_m2": 3.12, "shortest_distance_across_A": 2.45, "contact_potential_eV": 0.46}, "standard_errors": {}, "definitions": {"work_of_separation_J_per_m2": "The energy to part the interface into two relaxed slabs, with the film still strained.", "shortest_distance_across_A": "The shortest distance between an atom of the substrate and one of the film.", "contact_potential_eV": "The film's work function less the substrate's, on the bare faces that join."}, "search": ["the learned potential PET-MAD, with D3's dispersion, relaxed 32 placings of 2 pairs of endings, and has a work of separation of 5.23 J/m² for the first joined cell, against its own bare slabs", "ZrMo₂ ends, before relaxing and in one cell of its face, in Mo₂, Zr at 0.9 Å, Mo₂ at 1.9 Å, Zr at 2.8 Å", "NbAs ends, before relaxing and in one cell of its face, in Nb, As at 1.0 Å, Nb at 2.9 Å"], "other_endings": ["ranked 0.51 J/m² behind, before the first pair was started again, was the pair with ZrMo₂ ending in Zr, Mo₂ at 0.9 Å, Zr at 1.9 Å, Mo₂ at 2.8 Å", "only the first pair of endings was started again, so the others' values aren't given"], "bonding": "shortest distance across 2.45 Å (As–Mo, the film's atom first); contacts within 1.17 times their covalent radii and 0.7 Å of both atoms' shortest: As–Mo 13.9 per nm² at 2.45–2.73 Å, As–Zr 6.9 per nm² at 2.87–2.96 Å, Nb–Mo 6.9 per nm² at 3.01–3.09 Å", "structure": {"cell_A": [[5.365, 5.365, 0.0], [-5.365, 5.365, 0.0], [0.0, 0.0, 38.4]], "symbols": "Zr Mo Mo Zr Mo Mo Zr Mo Mo Zr Mo Mo Zr Mo Mo Zr Mo Mo Zr Mo Mo Zr Mo Mo Zr Mo Mo Zr Mo Mo Zr Mo Mo Zr Mo Mo Zr Mo Mo Zr Mo Mo As Nb As Nb As Nb As Nb As Nb As Nb As Nb As Nb As Nb As Nb As Nb As Nb As Nb As Nb As Nb As Nb As Nb As Nb As Nb As Nb", "substrate_atoms": 42, "positions_from_the_learned_potential_A": [[0.04, 2.69, 7.4], [-2.68, 6.61, 8.17], [2.7, 4.12, 8.17], [-5.35, 5.36, 9.06], [1.35, 2.68, 9.99], [-1.33, 8.05, 9.98], [-2.68, 5.37, 10.92], [0.0, 4.03, 11.85], [0.0, 1.33, 11.85], [-2.68, 8.05, 12.8], [-1.34, 5.36, 13.74], [-4.02, 5.36, 13.74], [-0.0, 2.69, 14.68], [-2.68, 6.7, 15.65], [2.68, 4.03, 15.65], [5.36, 5.36, 16.6], [1.35, 2.69, 17.54], [-1.36, 8.04, 17.54], [-2.68, 5.37, 18.5], [-0.0, 4.26, 19.33], [-0.01, 1.34, 19.17], [0.04, 8.05, 7.4], [2.69, 6.61, 8.17], [-2.66, 4.12, 8.17], [0.01, 5.36, 9.06], [1.35, 8.05, 9.99], [-1.33, 2.68, 9.98], [2.69, 5.37, 10.92], [0.0, 9.39, 11.85], [0.0, 6.7, 11.85], [2.68, 8.05, 12.8], [4.02, 5.36, 13.74], [1.34, 5.36, 13.74], [0.0, 8.04, 14.68], [2.68, 6.7, 15.65], [-2.68, 4.03, 15.65], [-0.0, 5.36, 16.57], [1.35, 8.04, 17.54], [-1.35, 2.69, 17.54], [2.68, 5.36, 18.5], [-0.0, 9.39, 19.17], [0.0, 6.47, 19.33], [-4.72, 5.75, 31.0], [-0.43, 2.53, 30.03], [1.18, 2.0, 28.03], [4.4, 6.29, 27.02], [-0.43, 2.54, 25.07], [-4.72, 5.76, 24.07], [-0.43, 7.9, 21.24], [0.65, 5.76, 22.29], [-1.5, 4.68, 31.0], [-2.57, 6.82, 30.03], [-0.96, 6.29, 28.03], [-3.11, 5.22, 27.02], [-2.57, 6.83, 25.07], [-1.5, 4.68, 24.07], [2.79, 6.83, 21.24], [1.72, 8.98, 22.29], [-0.43, 7.9, 31.0], [3.87, 4.68, 30.03], [0.11, 9.51, 28.03], [-2.04, 8.44, 27.02], [3.87, 4.68, 25.07], [-0.43, 7.9, 24.07], [-4.72, 5.76, 21.24], [-2.57, 6.83, 22.29], [2.79, 6.82, 31.0], [1.72, 8.97, 30.03], [-2.04, 3.07, 28.03], [1.18, 7.37, 27.02], [1.72, 8.98, 25.07], [2.79, 6.83, 24.07], [1.72, 3.61, 21.24], [-0.43, 2.54, 22.29], [1.72, 3.61, 31.0], [0.65, 5.75, 30.03], [2.26, 5.22, 28.03], [0.11, 4.15, 27.02], [0.65, 5.76, 25.07], [1.72, 3.61, 24.07], [-1.5, 4.68, 21.24], [3.87, 4.68, 22.29]], "relaxed_positions_A": [[0.04, 2.69, 7.4], [-2.68, 6.61, 8.17], [2.7, 4.12, 8.17], [-5.35, 5.36, 9.06], [1.35, 2.68, 9.99], [-1.33, 8.05, 9.98], [-2.68, 5.37, 10.92], [0.0, 4.03, 11.85], [0.0, 1.33, 11.85], [-2.68, 8.05, 12.8], [-1.34, 5.36, 13.74], [-4.02, 5.36, 13.74], [-0.01, 2.68, 14.67], [-2.71, 6.69, 15.65], [2.68, 4.03, 15.66], [5.33, 5.35, 16.59], [1.32, 2.62, 17.48], [-1.38, 8.04, 17.54], [-2.75, 5.35, 18.65], [0.15, 3.97, 19.31], [-0.32, 1.34, 19.31], [0.04, 8.05, 7.4], [2.69, 6.61, 8.17], [-2.66, 4.12, 8.17], [0.01, 5.36, 9.06], [1.35, 8.05, 9.99], [-1.33, 2.68, 9.98], [2.69, 5.37, 10.92], [0.0, 9.39, 11.85], [0.0, 6.7, 11.85], [2.68, 8.05, 12.8], [4.02, 5.36, 13.74], [1.34, 5.36, 13.74], [-0.01, 8.04, 14.68], [2.65, 6.69, 15.66], [-2.7, 4.03, 15.65], [-0.03, 5.36, 16.58], [1.3, 8.03, 17.55], [-1.4, 2.71, 17.48], [2.62, 5.34, 18.65], [0.09, 9.44, 19.33], [-0.23, 6.6, 19.33], [-4.41, 5.86, 30.83], [-0.11, 2.64, 29.86], [1.49, 2.1, 27.86], [4.71, 6.4, 26.85], [-0.12, 2.64, 24.89], [-4.42, 5.86, 23.93], [-0.11, 8.02, 21.34], [1.03, 5.79, 22.01], [-1.19, 4.78, 30.83], [-2.26, 6.93, 29.86], [-0.65, 6.4, 27.86], [-2.8, 5.33, 26.85], [-2.27, 6.94, 24.91], [-1.17, 4.79, 23.93], [3.06, 7.03, 20.93], [2.07, 9.06, 22.17], [-0.12, 8.0, 30.83], [4.18, 4.78, 29.86], [0.42, 9.62, 27.86], [-1.72, 8.54, 26.85], [4.16, 4.79, 24.88], [-0.11, 8.01, 23.98], [-4.29, 5.83, 21.13], [-2.27, 6.96, 22.18], [3.1, 6.93, 30.83], [2.03, 9.08, 29.86], [-1.72, 3.18, 27.86], [1.49, 7.47, 26.85], [2.04, 9.08, 24.91], [3.11, 6.93, 23.9], [2.1, 3.62, 20.93], [-0.11, 2.65, 22.01], [2.03, 3.71, 30.83], [0.96, 5.86, 29.86], [2.57, 5.32, 27.86], [0.42, 4.25, 26.85], [0.98, 5.86, 24.88], [2.02, 3.72, 23.9], [-1.28, 4.82, 21.11], [4.13, 4.87, 22.02]], "largest_force_eV_per_A": 0.028}, "notes_on_the_results": {"warnings": ["The joined cell has rearranged, moving an atom of Nb in NbAs by 2.1 Å, and another search could end elsewhere.", "Alone, the slab of NbAs has rearranged, moving an atom of Nb by 2.1 Å, much as in the joined cell. Its bare levels are that slab's, and the work is measured against it.", "The new slab is one more start, and not a search of the face's reconstructions, and the second joined cell is one more placing. A lower joined cell would have a higher work, and could have another line-up and dipole. The comparison with measurements had each search's own bare slabs and joined cell, so it doesn't test a work that is found this way.", "The pairs of endings were ranked before this one was started again, and another could come first if it were too. The standard errors don't allow for that, or for a tie between endings."]}, "run_times": ["structure search with the learned potential PET-MAD and D3 (82 atoms): 178 s on 16 vCPUs (AMD EPYC).", "r²SCAN+rVV10 relaxation of a slab in our DFT code, 6 runs (40 to 82 atoms): 29 to 225 s each on 16 vCPUs (AMD EPYC, Intel Xeon).", "r²SCAN+rVV10 single point of a slab in our DFT code, 5 runs (40 to 82 atoms): 42 to 148 s each on 16 vCPUs (AMD EPYC, Intel Xeon).", "r²SCAN+rVV10 single point of a slab in our DFT code, 2 runs (82 atoms): 80 to 98 s each on 16 vCPUs (AMD EPYC).", "r²SCAN+rVV10 single point of a slab in our DFT code, 3 runs (40 to 42 atoms): 48 to 122 s each on 8 vCPUs (AMD EPYC, Intel Xeon).", "r²SCAN+rVV10 relaxation of a slab in our DFT code, 2 runs (40 to 82 atoms): 57 to 619 s each on 8 vCPUs (AMD EPYC, Intel Xeon).", "search of a film's placings with the learned potential PET-MAD and D3 (82 atoms): 43 s on 16 vCPUs (Intel Xeon)."]}